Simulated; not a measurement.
{"formula": "NaH", "space_group": "Fm-3m", "property": "surface energy and band edges", "of": {"face": "(1 1 0)", "termination": "NaH, with NaH at 1.70 Å beneath it as cut"}, "method": {"name": "r²SCAN on a slab, with HSE06 for the band edges that are marked so", "program": "dft", "known_error": "In our tests on ten faces, ionisation energies were on average 0.4 eV off in HSE06 and 0.8 in r²SCAN, and up to 1.1 and 1.7 too low (MgO), and seven faces' affinities 0.3 and 0.4 eV off on average, and up to 0.9 and 1.2; the surface energy is untested."}, "notes": ["The band edges are the crystal's own, and leave out the face's states in the gap.", "The cut breaks 24.6 Na–H (2.40 Å) bonds per nm², for the two new faces together.", "The slab is bare and stoichiometric. A learned potential (PET-OMat) chose its cut and starting positions, from which r²SCAN relaxed it, with its middle held. A reconstruction may have been missed.", "The remaining notes are on the crystal's structure and ground state.", "The gap in r²SCAN is typically 20 to 30% too narrow, by our tests."], "caution": "Some of these results are doubtful; see the notes after them.", "structure": {"cell": {"a": 4.796}, "sites": [["Na", "4a", 0, 0, 0], ["H", "4b", 0.5, 0.5, 0.5]], "relaxed_in": "r²SCAN", "starting_structure": "a measured one from the Crystallography Open Database", "slab": {"atoms": 24, "thickness_A": 20.3, "surface_cell": {"a": 3.39, "b": 4.8, "gamma": 90.0}}}, "values": {"surface_energy_J_per_m2": 0.53, "ionisation_energy_eV": 4.68, "electron_affinity_eV": 0.28, "ionisation_energy_hse06_eV": 5.08, "electron_affinity_hse06_eV": 0.23, "gap_at_face_eV": 3.52, "filled_surface_states_above_valence_top_eV": 0.34, "empty_surface_states_below_conduction_bottom_eV": 0.55, "tensile_surface_stress_averaged_over_directions_N_per_m": 0.1, "outer_atoms_move_out_from_slab_middle_A": {"H": -0.07, "Na": -0.14}}, "ground_state": {"method": "r²SCAN", "program": "dft", "energy_above_hull_meV_per_atom": 0, "magnetic_order": "none"}, "notes_on_the_results": {"notes": ["The lowest of the face's empty states lies only 0.82 eV under the vacuum level, and so may reach well outside the face.", "Another cut of this face gives 0.41 J/m².", "The remaining notes are on the crystal's structure and ground state.", "Its volume ends 5% smaller than in the measured structure from which it began, which is beyond the usual error."]}, "run_times": {"this_property": ["The learned potential PET-OMat, first guess at the structure, which DFT may not use (2 atoms): 7 s on 4 vCPUs (AMD EPYC).", "The learned potential PET-OMat, screening and relaxations of candidate slabs, 3 runs (at most 128 atoms): from 24 s (1 face) to 37 s (7 faces) on 16 vCPUs (AMD EPYC), summing to 92 s.", "r²SCAN relaxation in a fixed cell, 3 runs (cell with vacuum): from 7 s (14 atoms, 25 k-points, 4 steps) to 13 s (20 atoms, 25 k-points, 2 steps) on 4 vCPUs (Intel Xeon), summing to 31 s.", "r²SCAN relaxation in a fixed cell, 7 runs (cell with vacuum): from 7 s (24 atoms, 20 k-points, 2 steps) to 37 s (60 atoms, 8 k-points, 4 steps) on 16 vCPUs (Intel Xeon), summing to 2.1 min.", "r²SCAN single point, 13 runs: from 4 s (2 atoms, 396 k-points) to 41 s (24 atoms, 30 k-points, cell with vacuum) on 4 vCPUs (Intel Xeon), summing to 2.9 min.", "r²SCAN single point, 7 runs (cell with vacuum): from 9 s (48 atoms, 15 k-points) to 44 s (80 atoms, 10 k-points) on 16 vCPUs, summing to 2.0 min.", "r²SCAN single point with band energies, 5 runs (cell with vacuum): from 6 s (20 atoms, 36 k-points, bands at 28 k-points) to 56 s (80 atoms, 10 k-points, bands at 18 k-points) on 16 vCPUs (Intel Xeon), summing to 2.1 min.", "r²SCAN single point with band energies (2 atoms, 6×6×6 k-mesh, bands at 1 k-point): 7 s on 4 vCPUs (Intel Xeon).", "HSE06 single point with band energies (2 atoms, 6×6×6 k-mesh, bands at 1 k-point): 5 s on 16 vCPUs (AMD EPYC).", "HSE06 single point, 5 runs (cell with vacuum): from 9 s (14 atoms, 16 k-points) to 2.0 min (60 atoms, 6 k-points) on 16 vCPUs (Intel Xeon), summing to 3.4 min.", "Together these used 3.2 vCPU-hours.", "These runs were for 5 cuts of its faces together."]}}